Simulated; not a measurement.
{"material": "amorphous SiO₂/largely crystalline HfO₂ with an oxide layer of 75% Mg and 25% Zr", "family": "dipole layers between amorphous silica and largely crystalline hafnia", "design": {"dopant": "Zr", "codopant": "Mg", "share": 75}, "added_cations_1e14_per_cm2": {"Mg": 5.44, "Zr": 1.81}, "method": "Learned potentials made this structure. NEP89 quenched the two films, and PET-MAD relaxed them, and then, with every mass set to 25 u, melted the middle of the stack at 5000 K, held it at 3200 K for 4.5 ps, cooled it to 1400 K in 9 ps and then to 100 K, and relaxed it. r²SCAN at 500 eV (PAW, Γ point, dipole correction) then relaxed it for up to 12 steps, towards 0.12 eV/Å. Atoms tagged 0 stayed where the potentials put them, and those tagged 2 moved as one body. The undoped stacks' and crystalline oxides' values were calculated beforehand in the DFT code, with the same PAW files. A threshold shift is the vacuum step of a blank, which is the same stack with a layer of HfO₂, less this stack's.", "check_against_measurements": "This method missed its check: for six elements, differences between mean shifts were 0.32 V off, where 0.25 was allowed and predicting no change gives 0.44. That supports a large change's direction, and not its size. The other quantities are unchecked. No measured shift was compared for Zr.", "limits": "There is no silicon channel, gate metal or fixed charge, and the layer was put at the interface by hand. The potentials have no explicit long-range electrostatics. PET-MAD's energies favour large dipoles more than r²SCAN's do, so it probably exaggerates differences between layers. The slab's free faces can set its gap. The melt's height is fixed by an assumed volume for each oxide, which the added thickness mostly repeats.", "note": "This is one small glass. Its step scatters from glass to glass by 0.6 to 1.2 V, depending on the layer, so only the mean of many is a prediction. A state's shares are as the DFT code divides it among the atoms, and another division would give other shares.", "zero_of_the_shifts": "The blank only adds HfO₂ to HfO₂, which should shift nothing, yet its vacuum step lies 0.26 ± 0.05 V from that of the stack with no layer, for an unknown cause. So the zero of these shifts is unsure by about that much, and those from the blank were mostly more negative than the measured ones. This layer's mean shift is negative from the blank and positive from the stack with no layer, so the calculation doesn't show which way it moves a threshold.", "threshold_shift_of_all_cells_V": {"mean": -0.155, "standard_error": 0.074, "cells": 128, "mean_from_the_stack_with_no_layer": 0.11}, "r2SCAN": {"vacuum_step_hafnia_less_silica_eV": -1.239, "slab_gap_eV": 3.934, "highest_filled_state_shares": {"Si": 0.0, "O": 0.96, "Hf": 0.04, "Mg": 0.0, "Zr": 0.0}, "lowest_empty_state_shares": {"Si": 0.0, "O": 0.41, "Hf": 0.58, "Mg": 0.0, "Zr": 0.0}, "threshold_shift_V": -0.388, "largest_force_left_eV_per_angstrom": 0.063, "dopants": {"Mg": {"effective_coordination_number": 4.18, "oxygen_bond_angstrom": 2.023, "share_of_its_oxygens_on_Si": 0.71, "share_of_its_oxygens_on_Hf": 0.38}, "Zr": {"effective_coordination_number": 5.24, "oxygen_bond_angstrom": 2.084, "share_of_its_oxygens_on_Si": 0.45, "share_of_its_oxygens_on_Hf": 0.55}}, "Si_O_Si_bridges": 38, "oxygens_on_one_Si": 20, "O_O_bonds": 0}, "structure_from_the_learned_potentials": {"cell_angstrom": [10.5, 10.5, 29.0], "elements": "Si Si O O Si O O Si O Si Si Si O O O O Si Si O O O O Si O O O O O Si O Si O O O O O Si O Si O Si O O O O O O O O O Si O Si Si Si Si O Si O O O O O Si Si O O O O O O Si O O O O O O Hf O O O O O Hf O O Hf O Hf O O Hf O O O Hf Hf O Hf Hf O O Hf O O O O Hf Hf O Hf Hf Hf O O O O Hf O O O O O O O Hf O Hf Hf O O Hf O O O O Hf Hf Hf O Hf O O Mg Mg O Zr O Mg O Zr O O Mg Mg Mg O O O O O", "tags": "100111101110010111010010101001011010100111000111111010001110000100111010112212212112222221111121121222211212222121211112221111112122212121211122111111111111111111", "positions_angstrom": [[8.565, 0.618, 15.462], [10.06, 7.42, 6.584], [2.42, 7.739, 7.722], [3.674, 7.98, 10.072], [7.954, 8.07, 18.063], [0.556, 3.513, 9.585], [8.095, 6.37, 10.131], [6.4, 3.985, 7.13], [5.217, 9.972, 10.489], [0.839, 1.098, 12.143], [1.536, 4.676, 14.374], [7.18, 6.887, 6.278], [9.618, 8.591, 7.636], [4.196, 1.397, 14.116], [2.889, 2.609, 8.646], [0.539, 9.276, 9.881], [10.394, 3.882, 10.968], [7.672, 4.8, 9.891], [6.654, 5.325, 6.188], [8.774, 3.931, 10.723], [2.307, 5.9, 5.927], [6.117, 7.909, 5.547], [4.893, 4.656, 11.489], [0.992, 3.598, 7.121], [3.879, 4.247, 10.325], [8.722, 7.001, 5.718], [8.738, 8.551, 11.523], [6.251, 1.048, 8.694], [8.091, 9.01, 8.001], [4.979, 3.456, 12.554], [3.432, 8.661, 8.573], [1.823, 0.83, 10.855], [7.19, 7.465, 16.725], [0.709, 1.144, 8.568], [6.31, 4.737, 10.758], [4.889, 4.062, 7.7], [7.736, 7.23, 11.485], [2.571, 5.163, 8.401], [4.986, 8.916, 6.172], [0.689, 7.838, 12.082], [1.477, 0.056, 9.465], [10.136, 10.445, 11.988], [0.806, 8.001, 5.68], [0.138, 6.085, 7.345], [6.625, 2.439, 6.549], [4.898, 3.434, 15.242], [7.262, 0.877, 11.29], [8.181, 6.444, 12.837], [1.564, 0.796, 13.475], [6.182, 7.757, 11.44], [4.777, 8.596, 11.196], [2.778, 10.134, 8.565], [10.332, 8.942, 11.326], [1.266, 2.675, 8.455], [3.678, 4.028, 8.767], [6.469, 0.862, 7.069], [4.194, 5.953, 12.167], [4.168, 2.986, 13.839], [3.025, 2.709, 17.702], [7.447, 4.266, 8.33], [7.717, 10.283, 7.013], [4.834, 8.659, 7.778], [3.55, 8.438, 5.486], [6.632, 0.175, 10.031], [1.484, 5.181, 7.175], [7.299, 7.582, 7.763], [0.038, 2.553, 11.974], [7.676, 9.524, 9.455], [7.141, 4.973, 16.904], [5.354, 0.035, 6.145], [3.92, 8.735, 12.573], [2.321, 7.546, 6.108], [2.93, 7.857, 19.909], [7.326, 7.288, 19.345], [3.72, 4.368, 23.464], [6.166, 7.863, 23.511], [0.043, 4.417, 13.863], [6.485, 6.111, 21.699], [7.602, 0.863, 21.979], [9.534, 7.84, 17.947], [3.764, 6.108, 21.503], [9.903, 0.069, 16.206], [1.967, 6.121, 18.025], [9.019, 9.61, 21.502], [7.603, 4.362, 21.985], [8.973, 7.863, 23.46], [3.719, 0.864, 23.454], [2.354, 7.86, 21.981], [6.16, 0.858, 23.504], [1.408, 3.978, 17.916], [5.152, 0.73, 19.435], [10.089, 4.623, 18.349], [6.705, 0.94, 18.127], [7.636, 4.171, 14.444], [8.967, 0.865, 23.456], [1.979, 6.112, 13.689], [3.151, 7.725, 16.95], [10.267, 6.11, 23.088], [5.536, 0.42, 16.389], [2.354, 4.362, 21.985], [5.019, 9.609, 23.083], [6.484, 2.613, 21.697], [1.239, 9.611, 21.701], [0.153, 6.635, 16.854], [2.438, 0.754, 16.027], [6.164, 4.358, 23.515], [4.734, 6.474, 18.136], [9.013, 2.616, 21.503], [5.016, 6.109, 23.091], [2.35, 0.863, 21.983], [3.764, 2.619, 21.504], [6.489, 5.503, 18.662], [7.605, 7.86, 21.984], [4.13, 2.575, 19.419], [1.235, 6.11, 21.694], [5.568, 2.616, 17.736], [4.977, 4.45, 19.64], [1.354, 7.896, 16.085], [9.25, 3.022, 19.447], [8.971, 4.368, 23.461], [3.767, 9.608, 21.498], [1.234, 2.611, 21.694], [0.352, 2.146, 18.282], [3.961, 8.829, 15.218], [2.657, 3.582, 13.92], [2.385, 4.157, 19.786], [1.002, 0.438, 17.28], [7.402, 9.581, 17.855], [10.266, 9.61, 23.09], [3.444, 5.94, 19.478], [0.916, 7.859, 23.511], [0.91, 0.863, 23.512], [5.016, 2.611, 23.09], [1.315, 4.686, 16.016], [0.914, 4.359, 23.511], [7.731, 4.261, 19.792], [3.723, 7.862, 23.453], [3.606, 9.735, 19.374], [10.265, 2.612, 23.088], [5.988, 8.973, 15.967], [2.654, 0.982, 19.855], [4.158, 1.792, 16.241], [6.49, 9.61, 21.691], [9.013, 6.113, 21.502], [6.77, 3.316, 15.993], [8.237, 0.085, 12.694], [7.865, 1.7, 16.496], [7.595, 6.053, 15.002], [8.097, 1.421, 19.45], [2.094, 6.43, 11.63], [7.566, 9.89, 14.938], [4.071, 7.069, 13.998], [2.019, 9.476, 18.11], [3.739, 6.293, 15.718], [9.097, 3.209, 13.585], [10.241, 6.32, 13.15], [3.064, 10.298, 14.051], [9.514, 6.546, 15.222], [8.847, 1.374, 14.06], [4.617, 8.971, 17.746], [6.039, 7.366, 14.474], [0.514, 5.265, 11.442]]}, "structure_after_r2SCAN": {"cell_angstrom": [10.5, 10.5, 29.0], "elements": "Si Si O O Si O O Si O Si Si Si O O O O Si Si O O O O Si O O O O O Si O Si O O O O O Si O Si O Si O O O O O O O O O Si O Si Si Si Si O Si O O O O O Si Si O O O O O O Si O O O O O O Hf O O O O O Hf O O Hf O Hf O O Hf O O O Hf Hf O Hf Hf O O Hf O O O O Hf Hf O Hf Hf Hf O O O O Hf O O O O O O O Hf O Hf Hf O O Hf O O O O Hf Hf Hf O Hf O O Mg Mg O Zr O Mg O Zr O O Mg Mg Mg O O O O O", "tags": "100111101110010111010010101001011010100111000111111010001110000100111010112212212112222221111121121222211212222121211112221111112122212121211122111111111111111111", "positions_angstrom": [[8.824, 0.606, 15.483], [10.06, 7.42, 6.584], [2.42, 7.739, 7.722], [3.738, 7.993, 10.072], [8.237, 8.104, 18.104], [0.611, 3.53, 9.601], [8.181, 6.389, 10.137], [6.4, 3.985, 7.13], [5.282, 9.982, 10.522], [0.933, 1.126, 12.158], [1.769, 4.695, 14.421], [7.18, 6.887, 6.278], [9.618, 8.591, 7.636], [4.396, 1.394, 14.125], [2.889, 2.609, 8.646], [0.59, 9.282, 9.904], [10.438, 3.895, 10.976], [7.728, 4.828, 9.873], [6.654, 5.325, 6.188], [8.83, 3.946, 10.683], [2.307, 5.9, 5.927], [6.117, 7.909, 5.547], [4.967, 4.65, 11.467], [0.992, 3.598, 7.121], [3.919, 4.249, 10.323], [8.722, 7.001, 5.718], [8.823, 8.582, 11.52], [6.251, 1.048, 8.694], [8.091, 9.01, 8.001], [5.136, 3.438, 12.514], [3.432, 8.661, 8.573], [1.871, 0.864, 10.838], [7.457, 7.494, 16.779], [0.709, 1.144, 8.568], [6.362, 4.79, 10.718], [4.889, 4.062, 7.7], [7.844, 7.243, 11.506], [2.571, 5.163, 8.401], [4.986, 8.916, 6.172], [0.782, 7.839, 12.114], [1.496, 0.073, 9.471], [10.26, 10.441, 12.045], [0.806, 8.001, 5.68], [0.138, 6.085, 7.345], [6.625, 2.439, 6.549], [5.167, 3.419, 15.228], [7.356, 0.895, 11.269], [8.326, 6.477, 12.859], [1.726, 0.89, 13.467], [6.276, 7.755, 11.461], [4.862, 8.585, 11.193], [2.778, 10.134, 8.565], [10.423, 8.944, 11.362], [1.266, 2.675, 8.455], [3.678, 4.028, 8.767], [6.469, 0.862, 7.069], [4.305, 5.942, 12.183], [4.388, 2.982, 13.844], [3.318, 2.698, 17.729], [7.447, 4.266, 8.33], [7.717, 10.283, 7.013], [4.834, 8.659, 7.778], [3.55, 8.438, 5.486], [6.679, 0.191, 10.033], [1.484, 5.181, 7.175], [7.299, 7.582, 7.763], [0.088, 2.564, 11.984], [7.698, 9.523, 9.456], [7.457, 4.985, 16.947], [5.354, 0.035, 6.145], [4.028, 8.716, 12.587], [2.321, 7.546, 6.108], [3.29, 7.903, 19.936], [7.629, 7.328, 19.399], [4.144, 4.422, 23.501], [6.589, 7.917, 23.549], [0.276, 4.393, 13.943], [6.909, 6.165, 21.737], [8.026, 0.917, 22.017], [9.81, 7.843, 17.99], [4.188, 6.162, 21.541], [10.181, 0.093, 16.222], [2.288, 6.144, 18.074], [9.442, 9.664, 21.54], [8.026, 4.416, 22.023], [9.396, 7.917, 23.498], [4.143, 0.918, 23.492], [2.777, 7.914, 22.019], [6.584, 0.912, 23.542], [1.757, 4.012, 17.962], [5.484, 0.768, 19.454], [10.432, 4.671, 18.364], [7.026, 0.975, 18.15], [7.858, 4.2, 14.474], [9.39, 0.919, 23.493], [2.148, 6.139, 13.726], [3.389, 7.754, 16.984], [10.69, 6.164, 23.126], [5.806, 0.435, 16.428], [2.777, 4.416, 22.023], [5.442, 9.662, 23.12], [6.908, 2.667, 21.735], [1.662, 9.665, 21.739], [0.399, 6.605, 16.911], [2.68, 0.77, 16.033], [6.588, 4.412, 23.552], [5.058, 6.49, 18.15], [9.436, 2.67, 21.541], [5.44, 6.163, 23.128], [2.774, 0.917, 22.021], [4.187, 2.673, 21.542], [6.816, 5.542, 18.7], [8.029, 7.914, 22.022], [4.47, 2.616, 19.441], [1.658, 6.164, 21.732], [5.866, 2.645, 17.739], [5.333, 4.484, 19.675], [1.577, 7.913, 16.178], [9.591, 3.059, 19.483], [9.394, 4.422, 23.498], [4.19, 9.662, 21.536], [1.657, 2.665, 21.731], [0.661, 2.182, 18.3], [4.173, 8.856, 15.244], [2.899, 3.62, 13.955], [2.76, 4.186, 19.814], [1.274, 0.464, 17.312], [7.706, 9.618, 17.927], [10.689, 9.664, 23.128], [3.794, 5.988, 19.512], [1.339, 7.912, 23.548], [1.333, 0.917, 23.55], [5.439, 2.665, 23.128], [1.604, 4.706, 16.064], [1.337, 4.413, 23.549], [8.106, 4.328, 19.823], [4.146, 7.916, 23.491], [3.943, 9.782, 19.405], [10.688, 2.665, 23.126], [6.211, 8.98, 16.014], [3.014, 1.037, 19.905], [4.427, 1.79, 16.253], [6.913, 9.663, 21.729], [9.436, 6.167, 21.54], [7.026, 3.336, 16.035], [8.35, 0.132, 12.683], [8.148, 1.716, 16.51], [7.822, 6.074, 15.053], [8.409, 1.486, 19.489], [2.184, 6.424, 11.679], [7.808, 9.88, 15.01], [4.28, 7.094, 14.015], [2.337, 9.545, 18.156], [3.947, 6.32, 15.738], [9.328, 3.203, 13.692], [10.396, 6.303, 13.212], [3.184, 10.338, 14.104], [9.751, 6.53, 15.276], [9.046, 1.358, 14.07], [4.914, 8.982, 17.771], [6.239, 7.363, 14.531], [0.58, 5.259, 11.487]]}, "run_times": ["melt and quench of 2 cells with the learned potential PET-MAD, 64 runs (162 atoms): 2,016 to 4,498 s each on 4 vCPUs (AMD EPYC, Intel Xeon).", "r²SCAN relaxation, 128 runs (162 atoms): 100 to 1,011 s each on 16 vCPUs (AMD EPYC, Intel Xeon).", "HSE06 single point, 4 runs (162 atoms): 415 to 846 s each on 16 vCPUs (AMD EPYC, Intel Xeon)."]}